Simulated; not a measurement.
{"material": "amorphous NbYO₄ on 4H-SiC", "family": "amorphous insulators on GaN and silicon carbide", "design": {"channel": "4H-SiC", "host": "Y", "guest": "Nb", "share": 0.5, "nitrogen": 0}, "what": "one cell of amorphous NbYO₄", "formula": "Nb16Y16O64", "method": "Quenched from the melt with the learned potential PET-MAD, which also gave the vibrations, and relaxed with its cell in r²SCAN (our DFT code). The gap with vibrations is from one snapshot, so its difference from the gap at rest is noisy. A gap is at Γ. It passes over one filled level for every 20 anions, and up to as many empty ones that are spread over fewer than ten atoms. The number of empty levels that are passed over is 1 in r²SCAN, 2 in HSE06, and in dielectric-dependent PBE0 2 at rest and 3 in the snapshot. So those four gaps may not all end on the same level. With 1 empty level passed over in each, and the same filled ones, the gaps would be 3.76, 4.81, 5.60 and 5.09 eV. Our DFT code is version 0.2.0, and VASP is version 6.6.1, in our patched build r10. PET-MAD gives forces in two ways, as the gradient of its energy and by a quicker direct prediction, which needn't agree with it. This cell was quenched with the gradient, and the glasses in the method's own check against measurements with the direct forces. The optical permittivity is from r²SCAN in VASP.", "check_against_measurements": {"summary": "Barriers for holes were compared with 18 photoemission values from three groups, mostly of simple oxides on GaN. A change of insulator within one group's values was 0.63 eV off, against 1.03 eV for predicting no change, but among the metal oxides alone it was hardly better than predicting no change. Barriers for electrons failed the same check (1.6 eV off, no better than no change), and oxynitrides, the interface's own dipole and the other properties are unchecked.", "properties": {"barrier for holes": {"bar": "missed, with an error in a change of 0.63 eV, where 0.5 was allowed and predicting no change gives 1.03", "least_change_taken_as_resolved": "0.65 eV"}}, "failed": {"barrier for electrons": "an error in a change of 1.63 eV, against a bar of 0.50 and 1.60 for predicting no change"}}, "known_limit": "Against 12 measured cases on GaN and SiC, ten of this method's conduction edges were within about 0.8 eV, as often high as low. MgO's was about 3 eV too low, and that of an oxide of Al and Ti 1.5 eV too high. So a change in the barrier for electrons between insulators was no better than predicting none.", "caveats": ["By our own rule, a cell is partly crystallised if its cations' strongest Bragg peak is over half a perfect crystal's. Glassy ones have 0.15 to 0.4 of it, and some lie between.", "The hybrid's gaps of these glasses can miss those of real films by about 2 eV either way. Silica's is 9.9 eV against a measured 8.9 (Afanas'ev and Stesmans, 2000), and MgO's barriers on GaN are 2.3 eV for holes and 0.1 for electrons, against a measured 1.2 and 2.8 (Supardan and colleagues, 2019)."], "quench_ps": 13.8, "partly_crystallised": false, "density_g_cm3": 4.616, "optical_permittivity_zz": 3.964, "gap_ev": {"r2scan": 3.76, "hse06": 4.85, "dielectric_dependent_pbe0": 5.639, "dielectric_dependent_pbe0_with_vibrations": 5.547}, "cations": {"Nb": {"anions_around": 5.5, "median_bond_angstrom": 1.949}, "Y": {"anions_around": 7.062, "median_bond_angstrom": 2.321}}, "largest_force_left_ev_angstrom": 0.063, "structure_from_learned_potential": {"lattice_angstrom": [[11.347, 0.0, 0.0], [0.0, 11.347, 0.0], [0.0, 0.0, 11.347]], "sites_fractional": [["O", 0.2345, 0.8237, 0.4011], ["Y", 0.2539, 0.6526, 0.8447], ["O", 0.9844, 0.8489, 0.5986], ["O", 0.7851, 0.9996, 0.9901], ["Y", 0.1487, 0.2351, 0.1258], ["Y", 0.4065, 0.8985, 0.445], ["O", 0.6231, 0.135, 0.1067], ["O", 0.6257, 0.9031, 0.847], ["O", 0.5529, 0.7967, 0.3358], ["O", 0.5096, 0.2432, 0.3081], ["Nb", 0.0674, 0.2872, 0.8165], ["O", 0.3718, 0.8065, 0.8819], ["Y", 0.3479, 0.1758, 0.7881], ["O", 0.0865, 0.2039, 0.6691], ["Y", 0.6965, 0.6069, 0.6449], ["Nb", 0.7722, 0.852, 0.9083], ["Nb", 0.8786, 0.215, 0.3293], ["O", 0.8891, 0.3059, 0.7855], ["Nb", 0.3598, 0.4529, 0.6038], ["O", 0.7644, 0.7596, 0.4869], ["O", 0.5801, 0.0114, 0.4515], ["Nb", 0.2221, 0.4386, 0.3451], ["O", 0.8964, 0.5804, 0.0382], ["O", 0.2039, 0.2344, 0.8996], ["O", 0.039, 0.1895, 0.2917], ["O", 0.1547, 0.5689, 0.9936], ["O", 0.6838, 0.1561, 0.8611], ["O", 0.928, 0.898, 0.8268], ["O", 0.0188, 0.3457, 0.9983], ["O", 0.295, 0.9897, 0.7233], ["Nb", 0.4274, 0.4107, 0.9965], ["O", 0.0781, 0.709, 0.7989], ["O", 0.4766, 0.3019, 0.8784], ["O", 0.7644, 0.6182, 0.2308], ["O", 0.0126, 0.09, 0.0819], ["O", 0.7825, 0.8363, 0.2603], ["O", 0.5575, 0.9216, 0.0732], ["O", 0.7399, 0.3286, 0.3472], ["Y", 0.6356, 0.9726, 0.2442], ["Y", 0.7046, 0.5498, 0.9999], ["Nb", 0.0264, 0.9748, 0.9711], ["Nb", 0.0401, 0.5014, 0.0736], ["O", 0.235, 0.5997, 0.3082], ["O", 0.9905, 0.1096, 0.8617], ["O", 0.2383, 0.8059, 0.1518], ["Y", 0.6577, 0.3114, 0.173], ["O", 0.4385, 0.0458, 0.9159], ["Y", 0.3569, 0.9363, 0.0682], ["Y", 0.6065, 0.3779, 0.469], ["O", 0.003, 0.8208, 0.2903], ["O", 0.5134, 0.0544, 0.6991], ["O", 0.6228, 0.5735, 0.4481], ["O", 0.0904, 0.4315, 0.7544], ["O", 0.6678, 0.5316, 0.8199], ["O", 0.5173, 0.4573, 0.6404], ["Y", 0.9691, 0.0382, 0.6774], ["Nb", 0.6365, 0.0705, 0.5912], ["O", 0.7429, 0.7463, 0.0297], ["O", 0.2988, 0.1122, 0.1471], ["O", 0.0182, 0.0439, 0.4919], ["Nb", 0.8885, 0.731, 0.1645], ["O", 0.6339, 0.2313, 0.5946], ["O", 0.7309, 0.359, 0.9866], ["O", 0.3093, 0.3598, 0.0903], ["O", 0.9072, 0.6038, 0.6286], ["O", 0.8458, 0.2542, 0.1677], ["Nb", 0.6818, 0.6991, 0.3597], ["O", 0.4584, 0.8239, 0.6249], ["O", 0.9344, 0.2779, 0.4767], ["O", 0.9528, 0.8331, 0.0472], ["O", 0.4376, 0.9868, 0.265], ["O", 0.2897, 0.5816, 0.6695], ["O", 0.1809, 0.9514, 0.9604], ["Y", 0.6754, 0.3423, 0.7809], ["O", 0.3144, 0.3034, 0.6477], ["Nb", 0.6022, 0.0502, 0.9622], ["O", 0.7488, 0.4291, 0.6083], ["Y", 0.9409, 0.4113, 0.6134], ["O", 0.1078, 0.4189, 0.2113], ["O", 0.5512, 0.4615, 0.0993], ["O", 0.3158, 0.0843, 0.4379], ["O", 0.3776, 0.4443, 0.4347], ["Y", 0.8514, 0.2059, 0.9784], ["Nb", 0.9499, 0.7399, 0.7123], ["Y", 0.8961, 0.9121, 0.4264], ["Nb", 0.1612, 0.7506, 0.2782], ["O", 0.7994, 0.0689, 0.3422], ["Nb", 0.3779, 0.1445, 0.2951], ["O", 0.3896, 0.5408, 0.9146], ["O", 0.786, 0.7391, 0.7744], ["O", 0.2539, 0.2711, 0.3153], ["O", 0.1345, 0.4175, 0.4756], ["Nb", 0.4263, 0.9067, 0.7612], ["O", 0.788, 0.0122, 0.6129], ["Y", 0.1296, 0.19, 0.4707], ["O", 0.0266, 0.6337, 0.2012]]}, "structure_after_r2scan": {"lattice_angstrom": [[10.978, -0.169, -0.263], [-0.169, 11.689, -0.341], [-0.263, -0.341, 11.044]], "sites_fractional": [["O", 0.2398, 0.8289, 0.4016], ["Y", 0.2441, 0.6427, 0.8564], ["O", 0.0047, 0.8437, 0.5846], ["O", 0.7897, 0.9962, 0.9734], ["Y", 0.1403, 0.2362, 0.1413], ["Y", 0.4157, 0.9155, 0.4579], ["O", 0.6453, 0.1389, 0.0868], ["O", 0.6153, 0.8948, 0.8359], ["O", 0.5464, 0.7993, 0.341], ["O", 0.5236, 0.2333, 0.3083], ["Nb", 0.0736, 0.2927, 0.8269], ["O", 0.3556, 0.8069, 0.8825], ["Y", 0.3386, 0.1731, 0.7685], ["O", 0.1364, 0.1908, 0.7007], ["Y", 0.6737, 0.5947, 0.6526], ["Nb", 0.7673, 0.8405, 0.9011], ["Nb", 0.8858, 0.2243, 0.3366], ["O", 0.9006, 0.302, 0.7846], ["Nb", 0.3402, 0.4516, 0.5845], ["O", 0.773, 0.7806, 0.4871], ["O", 0.6064, 0.0066, 0.4647], ["Nb", 0.2588, 0.4487, 0.3119], ["O", 0.884, 0.5751, 0.0387], ["O", 0.2391, 0.2765, 0.9203], ["O", 0.0459, 0.188, 0.3032], ["O", 0.1443, 0.5595, 0.0067], ["O", 0.6738, 0.1412, 0.8306], ["O", 0.9292, 0.8919, 0.8166], ["O", 0.0207, 0.3378, 0.0016], ["O", 0.2557, 0.9792, 0.7181], ["Nb", 0.3906, 0.3894, 0.9934], ["O", 0.0694, 0.6977, 0.7864], ["O", 0.472, 0.2989, 0.8713], ["O", 0.7509, 0.6274, 0.2234], ["O", 0.0003, 0.0906, 0.0933], ["O", 0.778, 0.8414, 0.2563], ["O", 0.5557, 0.9314, 0.0665], ["O", 0.751, 0.3366, 0.3555], ["Y", 0.6369, 0.9761, 0.2508], ["Y", 0.6825, 0.5446, 0.0145], ["Nb", 0.0104, 0.9763, 0.9765], ["Nb", 0.0264, 0.4969, 0.0865], ["O", 0.249, 0.605, 0.2919], ["O", 0.9989, 0.1119, 0.8682], ["O", 0.2388, 0.8012, 0.1416], ["Y", 0.6615, 0.3093, 0.1714], ["O", 0.4289, 0.044, 0.9033], ["Y", 0.3502, 0.9389, 0.0667], ["Y", 0.6009, 0.3716, 0.4695], ["O", 0.0052, 0.8293, 0.2794], ["O", 0.4893, 0.031, 0.6743], ["O", 0.6322, 0.5772, 0.4459], ["O", 0.102, 0.4255, 0.7553], ["O", 0.6536, 0.5278, 0.829], ["O", 0.5092, 0.4623, 0.6281], ["Y", 0.0317, 0.0195, 0.6861], ["Nb", 0.6528, 0.073, 0.618], ["O", 0.7258, 0.7402, 0.0182], ["O", 0.2971, 0.1165, 0.1424], ["O", 0.039, 0.0546, 0.5001], ["Nb", 0.881, 0.7349, 0.163], ["O", 0.6275, 0.2258, 0.5979], ["O", 0.7314, 0.3568, 0.9842], ["O", 0.3015, 0.3861, 0.1443], ["O", 0.893, 0.6056, 0.6096], ["O", 0.8577, 0.2638, 0.1714], ["Nb", 0.6778, 0.7062, 0.3653], ["O", 0.4256, 0.8085, 0.6239], ["O", 0.96, 0.2909, 0.4905], ["O", 0.9352, 0.8288, 0.0363], ["O", 0.4352, 0.9891, 0.2661], ["O", 0.2919, 0.5719, 0.6802], ["O", 0.1682, 0.9524, 0.9644], ["Y", 0.6599, 0.3415, 0.785], ["O", 0.3219, 0.2994, 0.623], ["Nb", 0.6009, 0.042, 0.948], ["O", 0.7408, 0.4241, 0.6226], ["Y", 0.9341, 0.4244, 0.6242], ["O", 0.0879, 0.419, 0.227], ["O", 0.5335, 0.4323, 0.0943], ["O", 0.325, 0.0908, 0.448], ["O", 0.4087, 0.4487, 0.411], ["Y", 0.848, 0.2026, 0.9744], ["Nb", 0.945, 0.7439, 0.6921], ["Y", 0.9048, 0.9283, 0.4259], ["Nb", 0.1661, 0.7508, 0.2717], ["O", 0.8054, 0.0801, 0.338], ["Nb", 0.3778, 0.1455, 0.301], ["O", 0.3768, 0.5236, 0.928], ["O", 0.7771, 0.7366, 0.7609], ["O", 0.2614, 0.2665, 0.3229], ["O", 0.1875, 0.4337, 0.4682], ["Nb", 0.3966, 0.9018, 0.7556], ["O", 0.8136, 0.0288, 0.6255], ["Y", 0.15, 0.2095, 0.4845], ["O", 0.0186, 0.6355, 0.2121]]}, "run_times": ["r²SCAN and HSE06 on the channel's crystal in our DFT code (8 atoms): 8 s on 16 vCPUs (Intel Xeon).", "melt and quench of the insulator on the channel with PET-MAD, 10 runs (270 atoms): 675 to 1,665 s each on 16 vCPUs (AMD EPYC, Intel Xeon).", "r²SCAN relaxation of the stack in our DFT code, 10 runs (366 atoms): 184 to 508 s each on 16 vCPUs (AMD EPYC, Intel Xeon).", "melt, quench and vibrations of the glass with PET-MAD, on its energy's gradient, 6 runs (96 atoms): 2,580 to 2,830 s each on 4 vCPUs (AMD EPYC).", "r²SCAN relaxation of the glass in our DFT code, 6 runs (96 atoms): 175 to 1,044 s each on 16 vCPUs (AMD EPYC, Intel Xeon).", "levels of the glass in our DFT code, once with HSE06 and twice with dielectric-dependent PBE0, 6 runs (96 atoms): 197 to 313 s each on 16 vCPUs (AMD EPYC)."]}